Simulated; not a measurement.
{"series": "Cd on Sn's site in different crystals", "what_changes": "the host, in order of its band gap", "about": "These values are gathered from the members' own records, and the series may have further members that aren't given here. A pair of members is compared in the methods that have both. The methods disagree on it if two put it in opposite orders, each by more than any stated margin, and it's otherwise too close to tell if one is within that margin. Signs are counted likewise. A percentage is null where the mean size is within the margin. Agreement between methods doesn't show that they're right.", "quantities": [{"quantity": "formation energy from the elements at 0 K, with the Fermi level in mid-gap, in eV", "methods_and_checks": ["The guest comes from its element at 0 K, and any atom that it replaces returns to its own, so no compound limits their chemical potentials. The Fermi level is in the middle of HSE06's gap, and each method has its own lowest charge there. The elements have r²SCAN's structures and magnetic orders in each method, but for weak moments and moves worth under 0.05 eV, and any change that r²SCAN found in a larger supercell is added in each. Unless it's noted otherwise, the r²SCAN and rev-vdW-DF2 values are VASP's, shifted by our DFT code's difference from it on single points in r²SCAN. The HSE06 value comes from the same code and supercells as its levels, with no dispersion forces. The rev-vdW-DF2 value comes from single points in VASP on r²SCAN's structures and spins, at each charge within 0.5 eV of the lowest in r²SCAN. HSE06's and rev-vdW-DF2's formation energies haven't been checked against measurements."], "members": [{"member": "SnO (P4/nmm)", "HSE06": 0.54}, {"member": "SnO2 (P4_2/mnm)", "note": "The charge in mid-gap is −1 in r²SCAN, −2 in HSE06, −1 in rev-vdW-DF2.", "r²SCAN": 5.8, "HSE06": 5.99, "rev-vdW-DF2": 5.67}]}]}